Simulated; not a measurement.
{"formula": "CaScTe2", "space_group": "R-3m", "property": "optical response and colour of a metal", "method": {"name": "r²SCAN+rVV10", "program": "dft", "known_error": "In our tests on 21 metals, its reflectance near 633 nm missed the measured one by 4 percentage points in the median, but by 19 to 28 in copper, TiN and AuAl₂, and in an earlier test by 38 in VN."}, "notes": ["The spectrum is that of independent particles, without local fields or spin–orbit coupling. The free electrons' damping isn't calculated, but taken as 0.1 eV. The transitions between bands are smeared by 0.1 eV, and their lifetimes, which would smooth peaks and dips, are left out.", "A reflectance is a flat surface's at normal incidence, and the colour is that of its mirror reflection in daylight. They and ε are means over polarisations. The film is free-standing and has that mean ε, and the sunlight is AM1.5G. The sphere is far smaller than the wavelength, and a value for a range is a mean over photon energy. The dip is the lowest clear local minimum from 390 to 750 nm, and its place is only rough.", "The lowest plasmon is taken as the first energy at which ε₁ rises through zero with an ε₂ under 2, or under 5 if that zero is sharp. The strongest peak of energy loss can lie far higher. Over 8 eV ε₁ often grazes zero, so the plasmon can be many eV wide, and another zero could have counted. Its energy hasn't been tested against measurement."], "values": {"unscreened_plasma_energy_of_free_electrons_eV": 3.57, "least_unscreened_plasma_energy_over_polarisations_eV": 2.84, "polarisation_of_plasmon_and_onset": "across c", "lowest_plasmon_eV": 15.64, "interband_onset_eV": null, "reflectance_percent": {"450 nm": 24, "550 nm": 19, "633 nm": 16, "650 nm": 16}, "permittivity_at_633_nm": {"ε1": 3.4, "ε2": 2.6}, "dip_in_reflectance": {"wavelength_nm": 740, "reflectance_percent": 16}, "interband_ε2": {"0.5 eV": 1.1, "0.75 eV": 0.88, "1 eV": 3.3, "1.25 eV": 5.5, "1.5 eV": 3.2, "2 eV": 2.2, "3 eV": 5.0, "5 eV": 9.1}, "colour_CIELAB": {"L*": 50, "a*": -1, "b*": -10, "C*": 10}, "sunlight_absorbed_by_an_opaque_piece_percent": 68, "daylight_through_a_10_nm_film_percent": 75, "width_of_hyperbolic_range_eV": 0.24, "absorption_of_a_small_sphere_in_water_um2_per_um3": {"400 to 700 nm": 8.1, "700 to 1350 nm": 17}, "mean_interband_ε2_from_800_to_2500_nm": 3.1}, "structure": {"cell": {"a": 4.263, "c": 21.383}, "sites": [["Ca", "3a", 0, 0, 0], ["Sc", "3b", 0, 0, 0.5], ["Te", "6c", 0, 0, 0.2442]], "relaxed_in": "r²SCAN+rVV10", "starting_structure": "a calculated one from the Alexandria database"}, "ground_state": {"method": "r²SCAN+rVV10", "program": "dft", "energy_above_hull_meV_per_atom": 64, "magnetic_order": "none"}, "notes_on_the_results": {"notes": ["The free electrons' plasma energy is 3.57 eV (3.9 across c and 2.8 along c). The plasmon is given for light polarised across c, where the crystal conducts best. That polarisation's ε₁ first rises through zero at 1.45 eV, but with an ε₂ of 2.8 that is too damped to count as a plasmon. With such a loss a zero counts only if its width is under a fifth of its energy, and this one's width is 0.63 eV. The lowest zero that is sharp, or has little loss, is the plasmon at 15.64 eV. By axis, the lowest plasmons are: none under 8 eV (a zero at 1.45 eV is too damped) across c and 0.76 eV along c.", "Up to 8 eV, the mean ε₂ of the transitions between bands has local peaks of 7.0 at 1.2 eV, 9.1 at 4.8 eV and 8.6 at 7.4 eV. For light polarised across c, the ε₂ of the transitions between bands is already over 1 at 0.3 eV, the lowest energy that is looked at, so no onset is given. A clear window, in which it stays under 1 just above the plasmon, is looked for only where the plasmon lies under 5 eV.", "At 633 nm, by axis, ε is 3.8 + 1.5i across c and 2.8 + 5.0i along c. Depending on the polarisation, it reflects 12% across c and 24% along c, a contrast of 12 points.", "Between 0.5 and 5 eV, a small sphere of it in water absorbs with its most prominent peak at 1.28 eV, where its cross-section for each volume is 24 μm² per μm³ and ε is −1.7 + 3.5i for the polarisation that absorbs most. By 5 eV that cross-section has risen further, to 37. The sphere's plasmon needs ε₁ near −3.5 and a small ε₂.", "From 0.81 eV to 1.05 eV the crystal is hyperbolic: ε₁ is negative for one polarisation and positive for another, and in both larger in size than ε₂. The loss matters least at 0.88 eV, where ε is −10 + 3.5i across c and 5.9 + 1.8i along c. Its lower end is set by the positive ε₁, and just beyond it ε is 1.8 + 1.9i along c. Its upper end is set by the positive ε₁, and just beyond it ε is 12 + 12i along c."]}, "run_times": {"this_property": ["r²SCAN+rVV10 single point with independent-particle optics (4 atoms, 500 k-points, 69 bands, k·p interpolation between the k-points): 48 s on 4 vCPUs (AMD EPYC)."]}}